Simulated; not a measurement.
{"formula": "Co7Pt3", "space_group": "C2/m", "property": "orbital make-up of the electronic states", "method": {"name": "r²SCAN, with Löwdin's projections of the states", "program": "our DFT code", "known_error": "In our tests on 61 crystals, our DFT code and VASP agreed within 0.05 eV on a centre and 1 point on a share nine times in ten, but another choice of orbitals often changes a share by 10 to 60% of itself, and typically moves a centre by 0.1 eV, or by 0.3 for an early metal's d and 0.7 for a metal's p."}, "notes": ["Our DFT code projects the states on free atoms' orbitals, made orthogonal by Löwdin's method, and our own script averages over energy, so counts and shares are approximate.", "A shell's centre is the mean energy of the middle 80% of its filled states, over all its element's atoms, and its marks are the means around their 10% and 90% points. Its count includes its share of the bonds, so a formally empty shell has one too.", "Energies are from the Fermi level, and states are counted down to −12 eV. A shell may have gaps between its marks, so its centre is a mean and needn't be a level. Weight in a distant band can pull a mark far out, and the centre too.", "Densities of states are of both spins, and are converged to about 5%, except beside narrow peaks and in dips. Those at the Fermi level are averaged over about 0.1 eV, so beside a steep edge they take in its tail.", "The rest of the states lies in shells that aren't named, such as most elements' outer s, or in no orbital, as between the atoms. Most metals' empty p shells aren't projected on, so their neighbours' counts and shares take in part of that weight.", "These states are calculated without spin–orbit coupling, which would split Pt 5d.", "The remaining notes are on the crystal's structure and ground state.", "r²SCAN puts the magnetic metals Cr, Fe and Co too low in energy beside many of their compounds, so one that has been made can seem unstable, most of all where that element is among its competing phases.", "r²SCAN can give a metal moments that are too large, or that the real one lacks, and can choose the wrong order."], "structure": {"cell": {"a": 13.283, "b": 3.695, "c": 5.198, "beta": 102.73}, "sites": [["Co", "2a", 0, 0, 0], ["Co", "4i", 0.2, 0, 0.5956], ["Co", "4i", 0.4005, 0, 0.6997], ["Co", "4i", 0.4052, 0, 0.1948], ["Pt", "2c", 0, 0, 0.5], ["Pt", "4i", 0.1969, 0, 0.1068]], "relaxed_in": "r²SCAN", "starting_structure": "a calculated one from the Alexandria database"}, "values": {"filled_shells": {"Co 3d": {"electrons_per_atom": 7.7, "centre_eV": -2.91, "lower_mark_eV": -5.3, "upper_mark_eV": -0.9}, "Pt 5d": {"electrons_per_atom": 9.1, "centre_eV": -4.06, "lower_mark_eV": -6.2, "upper_mark_eV": -1.4}}, "states_at_the_fermi_level_per_eV_per_atom": 0.7, "mean_states_per_eV_per_atom_in_ranges_from_the_fermi_level": {"−1.5 to 0 eV": 1.03, "−0.3 to 0 eV": 0.69, "0 to 0.3 eV": 0.88, "0 to 1.5 eV": 1.07}, "shares_at_the_fermi_level_percent": {"Co 3d": 74, "Pt 5d": 13, "the rest": 13}, "states_at_the_fermi_level_per_eV_per_atom_of_its_element": {"Co 3d": 0.74, "Pt 5d": 0.3}}, "ground_state": {"method": "r²SCAN", "program": "our DFT code", "energy_above_hull_meV_per_atom": 41, "magnetic_order": "ferromagnetic"}, "notes_on_the_results": {"notes": ["Within 1.5 eV of the Fermi level the density of states, per eV and atom and averaged over about 0.1 eV, is highest (1.81) at the lower end of that range. Within 1.5 eV of the Fermi level it is lowest (0.51) at the upper end of that range."]}, "run_times": {"this_property": ["Our DFT code, r²SCAN single point with density of states (10 atoms, 700 k-points, 4,693-point k-mesh for the density of states, spin-polarised): 3.5 min on 16 vCPUs (AMD EPYC)."]}}